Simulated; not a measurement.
{"reaction": "Zr(OMe)3(SMe) → Zr(OMe)3 + SMe", "what": "Loss of SMe from (methanethiolato)trimethoxozirconium as a radical, in the gas", "ligands": {"OMe": "methoxo", "SMe": "methanethiolato"}, "about": "Each species is calculated as one uncharged molecule in vacuum, in its lowest form found, whatever its form in a real solid, liquid or vapour. Molecules are chosen to fill series, and some have never been made.", "series": ["Loss of SMe from M(OMe)3(SMe) as a radical, in the gas", "Loss of X from Zr(OMe)3X as a radical, in the gas", "Loss of SMe from Zr(SMe)Z3 as a radical, in the gas"], "method": {"program": "The DFT code, in Gaussian basis sets, with all electrons and scalar relativity (X2C).", "structures": "Shapes, conformers and spins were searched with the learned potential OrbMol-v2. The lowest few of each spin were then relaxed in PBE0-D3(BJ), which also gave the harmonic vibrations. That used x2c-TZVPPall on C and H, and the energies' basis on other atoms.", "energies": "Single points on those structures, each with a search for lower electronic states, in x2c-TZVPPall (quadruple zeta from K on) with added diffuse functions, and with no counterpoise correction. Open shells are unrestricted, and so is a singlet where that lowers it. Each species has the spin that is lowest in ωB97M-V, which is the main method. ωB97M(2) is a double hybrid. Its second-order term can fail badly for a partly filled d shell, above all in the first row.", "CCSD(T)": "On restricted Hartree–Fock orbitals, in x2c-TZVPPall, plus MP2's change on going to x2c-QZVPPall with added diffuse functions. Hf to Hg instead have cc-pwCVTZ-PP and cc-pwCVQZ-PP, with core potentials. The valence is correlated, with any shells just under it, and the rest is frozen. It isn't extrapolated to a complete basis.", "thermal_terms": "An ideal gas at 1 bar, of rigid rotors with PBE0-D3(BJ)'s unscaled harmonic vibrations. The entropy of modes under about 100 cm⁻¹ is damped by Grimme's formula. Only one conformer counts, so entropies and free energies of floppy molecules are rough. All the methods share these terms, and the spin–orbit shift.", "charges_and_bond_orders": "Intrinsic charges and spin populations come from the DFT code's own form of intrinsic atomic orbitals, and bond orders are Wiberg–Mayer indices in similar orbitals.", "spin_orbit_coupling": "Its shift is that of self-consistent two-component PBE0, in a triple-zeta basis with spin–orbit core potentials on heavy atoms. A light degenerate radical has its first-order lowering instead, and a free F, Cl or Br atom has its hydride's shift plus that lowering (an atom's from the DFT code's built-in PBE atom)."}, "check_against_measurements": "This reaction counts as unchecked, as the check had too few cases like it. On 30 measured transition metals' bond enthalpies (nearly all to F, Cl or methyl, and none of them to Zr or Hf), ωB97M-V is off by a mean of 18 kJ/mol (4.8%), and passes the marks that were set beforehand.", "check_of_the_search": "Of 139 random reactions that were searched again, with 2.5 times the effort and other random starts, 0 of 263 species and 2 of 32 saddles came out over 4 kJ/mol lower. The largest fall in a barrier was 41 kJ/mol (13%). The reaction enthalpies moved by a mean of 0.1 kJ/mol (0.04%). That leaves out 1 whose repeat hadn't ended.", "products_less_reactants": {"enthalpy_at_298_K_kJ_per_mol": {"ωB97M-V": 350.2, "PBE0-D3(BJ)": 343.9, "r²SCAN-D4": 341.7, "ωB97M(2)": 350.6, "CCSD(T)": 350.3}, "agreement": "The 5 values agree on its sign. They span 9 kJ/mol, or 3% of ωB97M-V's.", "its_parts_kJ_per_mol": {"ωB97M-V electronic energy": 361.3, "spin–orbit shift": -2.2, "PBE0-D3(BJ) zero-point energy": -9.1, "heating to 298 K": 0.1}, "PBE0-D3(BJ)_entropy_at_298_K_J_per_mol_K": 163, "ωB97M-V_Gibbs_energy_at_1_bar_kJ_per_mol": {"298 K": 302, "500 K": 265, "700 K": 227}, "D3(BJ)_dispersion's_part_of_PBE0's_value_kJ_per_mol": 13.5}, "the_broken_bond_in_PBE0-D3(BJ)": {"ligand": "SMe", "distances_Å": {"Zr–S": 2.464}, "bond_order": 0.91, "relaxed_force_constant_N_per_m": 177, "ligand's_intrinsic_charge_e": -0.38, "ligand's_Bader_charge_e": -0.6, "electronic_energy_to_part_the_unrelaxed_fragments_kJ_per_mol": 380, "their_relaxation_afterwards_kJ_per_mol": {"the rest": -22, "the ligand": -3}}, "ceilings_on_the_rate": {"method": "A rough ceiling, as no path was searched: the equilibrium constant, times the rate at which the two products would rejoin if every collision of hard spheres 5 Å across did so, and at most kT/h. A barrier to rejoining, a change of spin or the need to line up makes the real rate lower, perhaps by powers of ten. It's the forward rate alone, in the high-pressure limit, so a small molecule at a reactor's pressure can be far slower, and a surface far faster. The rates aren't checked against measurements, and an error of 10 kJ/mol changes one 8-fold at 300 °C. The methods share their entropies, whose error can be tenfold too, and isn't in the spread.", "200 °C": {"log10_of_the_rate_per_s": {"ωB97M-V": -20.0, "PBE0-D3(BJ)": -19.3, "r²SCAN-D4": -19.0, "ωB97M(2)": -20.0, "CCSD(T)": -20.0}, "spread_across_methods_in_powers_of_ten": 1.0, "in_ωB97M-V": {"set_by": "the products' parting", "ΔH_kJ_per_mol": 349, "log10_of_the_prefactor_of_exp(−ΔH/RT)_per_s": 18.5}}, "300 °C": {"log10_of_the_rate_per_s": {"ωB97M-V": -13.1, "PBE0-D3(BJ)": -12.6, "r²SCAN-D4": -12.4, "ωB97M(2)": -13.2, "CCSD(T)": -13.1}, "spread_across_methods_in_powers_of_ten": 0.8, "in_ωB97M-V": {"set_by": "the products' parting", "ΔH_kJ_per_mol": 348, "log10_of_the_prefactor_of_exp(−ΔH/RT)_per_s": 18.6}}, "400 °C": {"log10_of_the_rate_per_s": {"ωB97M-V": -8.3, "PBE0-D3(BJ)": -7.8, "r²SCAN-D4": -7.7, "ωB97M(2)": -8.4, "CCSD(T)": -8.3}, "spread_across_methods_in_powers_of_ten": 0.7, "in_ωB97M-V": {"set_by": "the products' parting", "ΔH_kJ_per_mol": 346, "log10_of_the_prefactor_of_exp(−ΔH/RT)_per_s": 18.6}}}, "species": [{"species": "Zr(OMe)3(SMe)", "name": "(methanethiolato)trimethoxozirconium", "formula": "C4H12O3SZr", "spin": "singlet", "starts_relaxed": {"by the learned potential": 32, "by DFT, until clearly higher": 1}, "in_PBE0-D3(BJ)": {"bonds_to_the_centre": [{"ligand": "OMe", "count": 3, "distances_Å": {"Zr–O": 1.909}, "bond_order": 1.03, "relaxed_force_constant_N_per_m": 396, "ligand's_intrinsic_charge_e": -0.34}, {"ligand": "SMe", "count": 1, "distances_Å": {"Zr–S": 2.464}, "bond_order": 0.91, "relaxed_force_constant_N_per_m": 177, "ligand's_intrinsic_charge_e": -0.38}], "angles_degrees": {"O–Zr–O": [109, 112], "O–Zr–S": [107, 108, 109]}, "centre's_charge_e": {"intrinsic": 1.48, "Bader": 2.53}, "dipole_moment_D": 2.87, "highest_filled_level_eV": -6.36, "orbital_gap_eV": 5.88, "zero_point_energy_kJ_per_mol": 427.1, "entropy_at_298_K_J_per_mol_K": 552, "strongest_harmonic_infrared_bands_[cm⁻¹,km/mol]": [[533, 118], [1209, 1344], [1251, 218], [3010, 346], [3077, 166]], "atoms_Å": "Zr 0.000 0.000 0.000; C 3.190 -0.711 0.392; O 1.838 -0.401 0.329; H 3.370 -1.733 0.044; H 3.546 -0.632 1.423; H 3.776 -0.025 -0.227; C -0.335 2.773 -1.763; O -0.207 1.608 -1.022; H 0.646 3.150 -2.068; H -0.831 3.549 -1.172; H -0.930 2.594 -2.665; C -1.544 -2.480 -1.544; O -0.903 -1.436 -0.894; H -0.827 -3.249 -1.847; H -2.284 -2.945 -0.884; H -2.061 -2.121 -2.440; C -2.693 0.682 1.472; S -1.054 0.340 2.201; H -3.413 -0.038 1.857; H -2.703 0.610 0.379; H -3.004 1.690 1.741"}}, {"species": "Zr(OMe)3", "name": "trimethoxozirconium", "formula": "C3H9O3Zr", "spin": "doublet", "⟨S²⟩_in_ωB97M-V": 0.751, "starts_relaxed": {"by the learned potential": 32, "by DFT, until clearly higher": 1}, "in_PBE0-D3(BJ)": {"bonds_to_the_centre": [{"ligand": "OMe", "count": 3, "distances_Å": {"Zr–O": 1.922}, "bond_order": 0.99, "relaxed_force_constant_N_per_m": 376, "ligand's_intrinsic_charge_e": -0.39}], "angles_degrees": {"O–Zr–O": [120]}, "centre's_charge_e": {"intrinsic": 1.18, "Bader": 2.04}, "centre's_intrinsic_spin_population": 1.05, "dipole_moment_D": 0.02, "highest_filled_level_eV": -4.37, "orbital_gap_eV": 3.2, "zero_point_energy_kJ_per_mol": 324.6, "entropy_at_298_K_J_per_mol_K": 470, "strongest_harmonic_infrared_bands_[cm⁻¹,km/mol]": [[526, 232], [1181, 38], [1207, 1422], [3007, 354], [3076, 207]], "atoms_Å": "Zr 0.000 0.000 0.000; C -3.122 -0.926 0.592; O -1.811 -0.550 0.332; H -3.511 -0.404 1.472; H -3.182 -2.003 0.779; H -3.768 -0.691 -0.260; C 1.461 -0.836 -2.849; O 0.862 -0.477 -1.650; H 1.580 0.039 -3.496; H 0.855 -1.576 -3.383; H 2.452 -1.267 -2.674; C 1.647 1.797 2.238; O 0.945 1.039 1.312; H 1.871 1.204 3.130; H 1.061 2.669 2.547; H 2.593 2.152 1.817"}}, {"species": "SMe", "name": "methanethiyl radical", "formula": "CH3S", "smiles": "C[S]", "spin": "doublet", "⟨S²⟩_in_ωB97M-V": 0.753}], "run_times": ["search over shapes, conformers and spins, with the learned potential OrbMol-v2, 3 runs (5 to 21 atoms): 11 to 157 s each on 4 vCPUs (AMD EPYC, Intel Xeon).", "PBE0-D3(BJ) relaxations and vibrations, in the DFT code, 2 runs (16 to 21 atoms): 295 to 371 s each on 8 vCPUs (AMD EPYC).", "single points in four functionals, with PBE0's charges and bond orders, in the DFT code, 2 runs (16 to 21 atoms): 196 to 199 s each on 8 vCPUs (AMD EPYC).", "PBE0-D3(BJ) relaxations and vibrations, in the DFT code (5 atoms): 32 s on 4 vCPUs (AMD EPYC).", "single points in four functionals, with PBE0's charges and bond orders, in the DFT code (5 atoms): 24 s on 4 vCPUs (AMD EPYC).", "PBE0 single points without and with spin–orbit coupling, in the DFT code (21 atoms): 31 s on 8 vCPUs (AMD EPYC).", "CCSD(T) in a triple-zeta basis, and MP2 in a quadruple-zeta one, in the DFT code, 2 runs (16 to 21 atoms): 668 to 980 s each on 32 vCPUs (AMD EPYC).", "PBE0 single points without and with spin–orbit coupling, in the DFT code, 2 runs (5 to 16 atoms): 11 to 193 s each on 4 vCPUs (AMD EPYC).", "CCSD(T) in a triple-zeta basis, and MP2 in a quadruple-zeta one, in the DFT code, in which at least one calculation stopped for want of memory (16 atoms): 143 s on 16 vCPUs (AMD EPYC).", "CCSD(T) in a triple-zeta basis, and MP2 in a quadruple-zeta one, in the DFT code (5 atoms): 15 s on 4 vCPUs (AMD EPYC).", "PBE0-D3(BJ) single points of the two unrelaxed fragments, in the DFT code (16 atoms): 18 s on 8 vCPUs (AMD EPYC)."]}